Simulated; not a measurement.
{"material": "YZn on 4H-SiC(0001)", "family": "contacts to silicon carbide", "design": {"semiconductor": "4H-SiC", "face": "(0001)", "contact": "YZn"}, "name": "YZn on 4H-SiC(0001)", "semiconductor": "4H-SiC", "semiconductor_face": "(0001)", "contact": "YZn", "contact_structure": "relaxed from COD 1541248", "contact_space_group": "Pm-3m", "spin": "none, so any magnetic order is left out", "terminating_element": null, "segregated_element": null, "method": "Periodic cells of alternating semiconductor and contact, each with two interfaces and its own orientation of the contact, which takes the strain. The learned potential PET-MAD chose each cell's endings and arrangement. Our DFT code then relaxed all but the semiconductor's middle in r²SCAN (PAW, 480 eV). A barrier joins r²SCAN's Fermi level to the bulk's HSE06 band edges through the electrostatic potential in that middle, with spin–orbit coupling in the valence edge. It is the named face's, and the interface energy is the mean of that face's and the opposite one's. The interface energy is against the bulk semiconductor and the strained contact, whose strain energy is the learned potential's, at the chemical potentials given, which are in the middle of any range that is left free, and against the pure element for any added atoms. That with no reservoir has each cell at the potentials that favour it least, of those that the two crystals allow. A relaxation has settled once its forces are under 0.12 eV/Å and the next step promises under 0.03 eV, or once they are under 0.35 eV/Å and two steps have gained under 0.03 eV.", "check_against_measurements": {"summary": "This method failed its comparison with measurements on such contacts. Against 8 published barriers of cleanly laid or reacted contacts on bare 6H-SiC, it was 0.39 eV off (root mean square), and 0.18 eV too high on average. Seven more, on oxygen-covered 3C-SiC, were 0.71 eV too low. Over all 15, the difference between two contacts was 0.51 eV off, which is worse than the 0.41 eV of predicting none, and had the right sign in only 12 of 23 pairs that differ by 0.2 eV or more. Most compounds, and interface energies, are unchecked. The calculated gaps are 0.11 to 0.14 eV under the measured ones in Hara's thesis (Kyoto University). So these values are this method's, and aren't known to be a real contact's.", "properties": {}}, "notes": ["on this polar face the barrier is rough, as the potential's slope in the semiconductor's middle is followed in a straight line to the face", "every interface is clean and at 0 K; the search lets the outer 3 to 4 Å of each crystal mix, which for a reactive metal can take up most or all of the contact, as that may be only 11 Å thick", "the search is short and can miss the lowest arrangement, and the barriers have no image lowering or band bending", "the k-mesh is shifted to leave out the zone's centre, so states at a band's very edge aren't sampled; a negative barrier means that the Fermi level lies in the band, and its size is rough", "VASP supplied the band edges' small steps from the k-mesh to the true extrema, and the spin–orbit shift", "the search could add or remove outer atoms, so the element that meets the contact needn't be the one that usually ends this face"], "electron_barrier_eV": 1.24, "hole_barrier_eV": 1.89, "hse06_band_gap_eV": 3.14, "interface_energy_J_per_m2": 1.43, "interface_energy_with_no_reservoir_J_per_m2": 1.87, "values_are": "means over the cells", "cells_without_a_result": 0, "barrier_standard_error_eV": 0.31, "barrier_standard_error_is": "from these cells' scatter", "chemical_potentials_against_the_elements_eV": {"Si": -0.36, "C": -0.36, "Y": -0.41, "Zn": -0.41}, "cells": [{"contact_face": "(111)", "contact_strains_percent": [5.6, 5.6], "area_angstrom2": 24.6, "formula": "C25Si27Y7Zn5", "electron_barrier_eV": 1.55, "hole_barrier_eV": 1.59, "interface_energy_J_per_m2": 1.26, "rough_electron_barrier_at_the_opposite_face_eV": 2.14, "k_mesh": [6, 6, 1], "largest_force_eV_per_angstrom": 0.03, "relaxation_settled": true, "thickest_mixed_layer_angstrom": 1.1, "contact_atoms": 12, "contact_atoms_over_3.6_angstrom_from_the_semiconductors": 5, "structure_from_the_learned_potential": {"lattice_angstrom": [[0.0, 5.327, 0.0], [-4.614, -2.664, 0.0], [0.35, -0.666, 34.479]], "species": ["Zn", "Y", "Si", "Y", "Si", "Si", "C", "C", "C", "Si", "Si", "Si", "C", "C", "C", "Si", "Si", "Si", "C", "C", "C", "Si", "Si", "Si", "C", "C", "C", "Si", "Si", "Si", "C", "C", "C", "Si", "Si", "Si", "C", "C", "C", "Si", "Si", "Si", "C", "C", "C", "Si", "Si", "Si", "C", "Si", "C", "C", "Si", "Si", "C", "Y", "Zn", "Y", "Zn", "Y", "Zn", "Y", "Zn", "Y"], "cartesian_positions_angstrom": [[-1.416, 0.135, -15.646], [-4.578, 0.053, -14.845], [-2.323, 3.948, -13.797], [-4.611, 2.647, -12.712], [-3.009, 0.312, -12.282], [-1.578, 2.311, -12.275], [-3.08, 0.002, -10.396], [-1.541, 2.66, -10.396], [-4.616, 2.664, -10.349], [-1.519, 4.449, -9.792], [-4.614, -0.912, -9.778], [-3.106, 1.793, -9.757], [-1.546, 4.431, -7.885], [-4.614, -0.883, -7.878], [-3.072, 1.772, -7.868], [-1.535, 0.882, -7.25], [-4.617, 0.887, -7.247], [-3.078, 3.551, -7.246], [-1.536, 0.886, -5.35], [-3.076, -1.777, -5.348], [-4.615, 0.888, -5.349], [-4.614, -0.888, -4.728], [-1.538, 4.438, -4.727], [-3.075, 1.774, -4.729], [-4.614, -0.888, -2.836], [-1.538, 4.44, -2.836], [-3.076, 1.776, -2.836], [-3.076, 0.0, -2.205], [0.0, 0.0, -2.205], [-1.538, 2.664, -2.205], [-3.076, 0.0, -0.312], [0.0, 0.0, -0.312], [-1.538, 2.664, -0.312], [-4.614, -0.888, 0.312], [-1.538, 4.44, 0.312], [-3.076, 1.776, 0.312], [-4.614, -0.888, 2.199], [-1.538, 4.44, 2.199], [-3.076, 1.776, 2.199], [-1.538, 0.888, 2.83], [-3.076, -1.776, 2.83], [-4.614, 0.888, 2.83], [-1.539, 0.878, 4.725], [-3.069, -1.771, 4.73], [-4.621, 0.898, 4.727], [-4.616, -0.883, 5.32], [-1.538, 4.443, 5.39], [-3.073, 1.774, 5.333], [-0.018, 1.785, 7.174], [0.077, 5.367, 7.817], [-3.062, 1.764, 7.203], [-1.543, 4.426, 7.341], [-3.157, 0.009, 7.877], [-1.542, 2.583, 7.95], [-1.58, 2.414, 9.784], [-1.4, -0.522, 10.079], [-4.268, -0.533, 10.334], [-2.761, 2.2, 11.687], [-1.161, 4.878, 12.994], [-4.244, -0.491, 13.711], [-2.679, 2.165, 14.824], [-1.15, -0.477, 15.913], [-4.223, -0.409, 16.685], [-2.686, 2.155, 17.873]]}, "structure_relaxed_in_r2scan": {"lattice_angstrom": [[0.0, 5.327, 0.0], [-4.614, -2.664, 0.0], [0.361, -0.661, 34.507]], "species": ["Zn", "Y", "Si", "Y", "Si", "Si", "C", "C", "C", "Si", "Si", "Si", "C", "C", "C", "Si", "Si", "Si", "C", "C", "C", "Si", "Si", "Si", "C", "C", "C", "Si", "Si", "Si", "C", "C", "C", "Si", "Si", "Si", "C", "C", "C", "Si", "Si", "Si", "C", "C", "C", "Si", "Si", "Si", "C", "Si", "C", "C", "Si", "Si", "C", "Y", "Zn", "Y", "Zn", "Y", "Zn", "Y", "Zn", "Y"], "cartesian_positions_angstrom": [[-1.374, 0.095, -15.646], [-4.564, 0.043, -14.85], [-2.304, 3.966, -13.795], [-4.599, 2.655, -12.702], [-2.993, 0.312, -12.268], [-1.572, 2.322, -12.266], [-3.076, 0.01, -10.391], [-1.534, 2.672, -10.395], [-4.61, 2.675, -10.345], [-1.516, 4.46, -9.784], [-4.61, -0.902, -9.77], [-3.099, 1.802, -9.751], [-1.545, 4.437, -7.879], [-4.613, -0.876, -7.872], [-3.07, 1.776, -7.863], [-1.535, 0.888, -7.247], [-4.616, 0.892, -7.244], [-3.076, 3.556, -7.244], [-1.537, 0.888, -5.348], [-3.076, -1.774, -5.346], [-4.615, 0.89, -5.347], [-4.614, -0.887, -4.727], [-1.538, 4.441, -4.726], [-3.076, 1.777, -4.728], [-4.614, -0.888, -2.836], [-1.538, 4.44, -2.836], [-3.076, 1.776, -2.836], [-3.076, 0.0, -2.205], [0.0, 0.0, -2.205], [-1.538, 2.664, -2.205], [-3.076, 0.0, -0.312], [0.0, 0.0, -0.312], [-1.538, 2.664, -0.312], [-4.614, -0.888, 0.312], [-1.538, 4.44, 0.312], [-3.076, 1.776, 0.312], [-4.614, -0.888, 2.199], [-1.538, 4.44, 2.199], [-3.076, 1.776, 2.199], [-1.538, 0.888, 2.83], [-3.076, -1.776, 2.83], [-4.614, 0.888, 2.83], [-1.54, 0.882, 4.724], [-3.07, -1.77, 4.731], [-4.622, 0.898, 4.726], [-4.618, -0.882, 5.322], [-1.539, 4.448, 5.39], [-3.075, 1.776, 5.332], [-0.019, 1.781, 7.178], [0.08, 5.365, 7.831], [-3.067, 1.764, 7.203], [-1.544, 4.436, 7.349], [-3.162, 0.012, 7.868], [-1.544, 2.577, 7.935], [-1.571, 2.39, 9.765], [-1.446, -0.555, 10.047], [-4.306, -0.519, 10.415], [-2.77, 2.172, 11.638], [-1.094, 4.925, 12.999], [-4.237, -0.487, 13.688], [-2.706, 2.128, 14.776], [-1.125, -0.472, 15.912], [-4.222, -0.397, 16.696], [-2.661, 2.17, 17.85]]}}, {"contact_face": "(100)", "contact_strains_percent": [5.6, 1.7], "area_angstrom2": 41.0, "formula": "C42Si40Y15Zn12", "electron_barrier_eV": 0.94, "hole_barrier_eV": 2.2, "interface_energy_J_per_m2": 1.6, "rough_electron_barrier_at_the_opposite_face_eV": 1.67, "depth_of_the_deepest_atom_whose_bonding_differs_from_the_bulks_angstrom": 5.0, "k_mesh": [6, 4, 1], "largest_force_eV_per_angstrom": 0.116, "relaxation_settled": true, "thickest_mixed_layer_angstrom": 0.0, "contact_atoms": 27, "contact_atoms_over_3.6_angstrom_from_the_semiconductors": 19, "structure_from_the_learned_potential": {"lattice_angstrom": [[0.0, 5.327, 0.0], [-7.689, -2.664, 0.0], [3.592, 3.489, 36.902]], "species": ["Zn", "Zn", "Zn", "Y", "Y", "Y", "C", "C", "C", "C", "C", "Si", "Si", "Si", "Si", "Si", "C", "C", "C", "C", "C", "Si", "Si", "Si", "Si", "Si", "C", "C", "C", "C", "C", "Si", "Si", "Si", "Si", "Si", "C", "C", "C", "C", "C", "Si", "Si", "Si", "Si", "Si", "C", "C", "C", "C", "C", "Si", "Si", "Si", "Si", "Si", "C", "C", "C", "C", "C", "Si", "Si", "Si", "Si", "Si", "C", "C", "C", "C", "C", "Si", "Si", "Si", "Si", "Si", "C", "C", "Si", "Si", "C", "C", "C", "Si", "Si", "Si", "C", "C", "Y", "Y", "Y", "Zn", "Zn", "Zn", "Y", "Y", "Y", "Zn", "Zn", "Zn", "Y", "Y", "Y", "Zn", "Zn", "Zn", "Y", "Y", "Y"], "cartesian_positions_angstrom": [[-2.525, 1.101, -14.202], [-5.167, -1.562, -14.205], [-0.006, 3.928, -14.166], [-0.005, 1.296, -12.373], [-4.98, 1.019, -12.236], [-2.72, 3.682, -12.242], [-4.587, 2.628, -10.467], [-3.109, -0.036, -10.468], [-6.192, -0.002, -10.429], [-1.504, 2.661, -10.431], [-7.692, -2.607, -10.345], [-4.65, -0.933, -9.819], [-3.045, 1.731, -9.819], [-1.508, 4.464, -9.773], [-6.187, 1.801, -9.77], [-7.692, -0.837, -9.676], [-4.619, -0.897, -7.902], [-3.072, 1.765, -7.902], [-6.146, 1.775, -7.874], [-1.547, 4.439, -7.875], [-7.69, -0.877, -7.815], [-4.608, 0.878, -7.264], [-3.083, 3.54, -7.265], [-6.143, -1.777, -7.235], [-1.547, 0.886, -7.235], [-7.691, 0.902, -7.226], [-1.542, 0.886, -5.344], [-6.148, -1.777, -5.345], [-7.689, 0.894, -5.34], [-3.077, 3.549, -5.361], [-4.612, 0.885, -5.36], [-7.69, -0.888, -4.726], [-4.611, -0.888, -4.729], [-6.148, 1.775, -4.725], [-1.542, 4.438, -4.725], [-3.078, 1.776, -4.729], [-7.69, -0.888, -2.836], [-4.614, -0.888, -2.836], [-6.152, 1.776, -2.836], [-1.538, 4.44, -2.836], [-3.076, 1.776, -2.836], [-6.152, 0.0, -2.205], [-3.076, 0.0, -2.205], [-4.614, 2.664, -2.205], [0.0, 0.0, -2.205], [-1.538, 2.664, -2.205], [-6.152, 0.0, -0.312], [-3.076, 0.0, -0.312], [-4.614, 2.664, -0.312], [0.0, 0.0, -0.312], [-1.538, 2.664, -0.312], [-7.69, -0.888, 0.312], [-4.614, -0.888, 0.312], [-6.152, 1.776, 0.312], [-1.538, 4.44, 0.312], [-3.076, 1.776, 0.312], [-7.69, -0.888, 2.199], [-4.614, -0.888, 2.199], [-6.152, 1.776, 2.199], [-1.538, 4.44, 2.199], [-3.076, 1.776, 2.199], [-1.538, 0.888, 2.83], [-6.152, -1.776, 2.83], [-7.69, 0.888, 2.83], [-3.076, 3.552, 2.83], [-4.614, 0.888, 2.83], [-1.539, 0.908, 4.961], [-6.112, -1.808, 4.676], [-7.734, 0.922, 4.725], [-3.031, 3.585, 4.724], [-4.654, 0.855, 4.676], [-7.571, -0.837, 5.342], [-4.578, -0.908, 5.317], [-6.187, 1.756, 5.319], [-1.538, 4.418, 5.552], [-3.195, 1.826, 5.343], [-6.13, 1.582, 7.213], [-4.631, -1.081, 7.212], [-6.376, -0.322, 7.323], [-4.385, 2.344, 7.324], [-7.644, -1.155, 8.372], [-3.12, 1.509, 8.379], [-1.538, 4.209, 7.808], [-1.538, 2.4, 8.472], [-7.412, 2.315, 8.414], [-3.35, -0.349, 8.417], [-6.814, 1.927, 10.164], [-3.948, -0.744, 10.162], [-6.561, -0.682, 10.462], [-4.202, 1.984, 10.468], [-1.535, 4.587, 10.737], [-4.103, -0.674, 12.291], [-6.658, 1.989, 12.296], [-1.527, 1.961, 12.52], [-4.128, 1.974, 14.136], [-1.538, 4.631, 14.23], [-6.624, -0.693, 14.142], [-4.099, -0.678, 15.945], [-1.526, 1.972, 15.831], [-6.666, 1.973, 15.943], [-4.082, 1.981, 17.583], [-1.541, 4.631, 17.653], [-6.674, -0.695, 17.613], [-4.109, -0.659, 19.355], [-1.521, 1.961, 19.394], [-6.665, 1.962, 19.364], [-4.1, 2.003, 21.016], [-1.544, 4.622, 21.111], [-6.657, -0.706, 21.097]]}, "structure_relaxed_in_r2scan": {"lattice_angstrom": [[0.0, 5.327, 0.0], [-7.689, -2.664, 0.0], [3.595, 3.491, 36.851]], "species": ["Zn", "Zn", "Zn", "Y", "Y", "Y", "C", "C", "C", "C", "C", "Si", "Si", "Si", "Si", "Si", "C", "C", "C", "C", "C", "Si", "Si", "Si", "Si", "Si", "C", "C", "C", "C", "C", "Si", "Si", "Si", "Si", "Si", "C", "C", "C", "C", "C", "Si", "Si", "Si", "Si", "Si", "C", "C", "C", "C", "C", "Si", "Si", "Si", "Si", "Si", "C", "C", "C", "C", "C", "Si", "Si", "Si", "Si", "Si", "C", "C", "C", "C", "C", "Si", "Si", "Si", "Si", "Si", "C", "C", "Si", "Si", "C", "C", "C", "Si", "Si", "Si", "C", "C", "Y", "Y", "Y", "Zn", "Zn", "Zn", "Y", "Y", "Y", "Zn", "Zn", "Zn", "Y", "Y", "Y", "Zn", "Zn", "Zn", "Y", "Y", "Y"], "cartesian_positions_angstrom": [[-2.54, 1.094, -14.239], [-5.155, -1.557, -14.245], [-0.0, 3.932, -14.19], [-0.002, 1.342, -12.361], [-4.959, 1.025, -12.214], [-2.748, 3.686, -12.204], [-4.58, 2.643, -10.463], [-3.111, -0.021, -10.461], [-6.191, -0.007, -10.43], [-1.5, 2.656, -10.431], [-7.69, -2.611, -10.358], [-4.648, -0.921, -9.803], [-3.044, 1.742, -9.803], [-1.499, 4.467, -9.779], [-6.191, 1.804, -9.779], [-7.691, -0.847, -9.674], [-4.618, -0.898, -7.891], [-3.073, 1.766, -7.89], [-6.146, 1.776, -7.878], [-1.545, 4.44, -7.878], [-7.69, -0.88, -7.818], [-4.611, 0.88, -7.262], [-3.08, 3.543, -7.262], [-6.144, -1.778, -7.237], [-1.548, 0.885, -7.237], [-7.691, 0.9, -7.233], [-1.542, 0.886, -5.343], [-6.149, -1.778, -5.343], [-7.69, 0.895, -5.34], [-3.077, 3.547, -5.356], [-4.613, 0.883, -5.356], [-7.69, -0.888, -4.728], [-4.611, -0.89, -4.729], [-6.147, 1.775, -4.726], [-1.543, 4.438, -4.726], [-3.08, 1.774, -4.729], [-7.69, -0.888, -2.836], [-4.614, -0.888, -2.836], [-6.152, 1.776, -2.836], [-1.538, 4.44, -2.836], [-3.076, 1.776, -2.836], [-6.152, 0.0, -2.205], [-3.076, 0.0, -2.205], [-4.614, 2.664, -2.205], [0.0, 0.0, -2.205], [-1.538, 2.664, -2.205], [-6.152, 0.0, -0.312], [-3.076, 0.0, -0.312], [-4.614, 2.664, -0.312], [0.0, 0.0, -0.312], [-1.538, 2.664, -0.312], [-7.69, -0.888, 0.312], [-4.614, -0.888, 0.312], [-6.152, 1.776, 0.312], [-1.538, 4.44, 0.312], [-3.076, 1.776, 0.312], [-7.69, -0.888, 2.199], [-4.614, -0.888, 2.199], [-6.152, 1.776, 2.199], [-1.538, 4.44, 2.199], [-3.076, 1.776, 2.199], [-1.538, 0.888, 2.83], [-6.152, -1.776, 2.83], [-7.69, 0.888, 2.83], [-3.076, 3.552, 2.83], [-4.614, 0.888, 2.83], [-1.538, 0.915, 4.966], [-6.11, -1.808, 4.677], [-7.729, 0.922, 4.72], [-3.036, 3.587, 4.719], [-4.656, 0.856, 4.676], [-7.565, -0.835, 5.355], [-4.577, -0.902, 5.322], [-6.188, 1.761, 5.322], [-1.538, 4.422, 5.53], [-3.201, 1.829, 5.353], [-6.135, 1.597, 7.224], [-4.629, -1.066, 7.223], [-6.375, -0.312, 7.344], [-4.389, 2.353, 7.342], [-7.65, -1.138, 8.426], [-3.113, 1.526, 8.418], [-1.537, 4.216, 7.828], [-1.537, 2.39, 8.391], [-7.416, 2.318, 8.436], [-3.344, -0.345, 8.434], [-6.788, 1.904, 10.171], [-3.967, -0.749, 10.173], [-6.533, -0.697, 10.498], [-4.229, 1.953, 10.492], [-1.539, 4.568, 10.76], [-4.073, -0.694, 12.285], [-6.689, 1.996, 12.282], [-1.532, 1.972, 12.531], [-4.126, 1.969, 14.131], [-1.538, 4.619, 14.233], [-6.629, -0.691, 14.138], [-4.103, -0.68, 15.959], [-1.53, 1.963, 15.783], [-6.66, 1.977, 15.957], [-4.07, 1.988, 17.569], [-1.538, 4.634, 17.633], [-6.685, -0.694, 17.596], [-4.114, -0.634, 19.335], [-1.518, 1.95, 19.424], [-6.66, 1.946, 19.353], [-4.1, 2.023, 20.988], [-1.545, 4.617, 21.066], [-6.645, -0.712, 21.073]]}}], "notes_on_the_results": {"notes": ["the search could add or remove atoms at the chemical potentials given, as if from a reservoir, and the interface energy includes what that gained; had the two crystals been their only source, with pure elements left over, the same cells would give 1.87 J/m², or less if those elements reacted in turn"]}, "run_times": ["structure search with the learned potential PET-MAD, 2 runs (64 to 109 atoms): 371 to 700 s each on 16 vCPUs (AMD EPYC).", "r²SCAN relaxation in our DFT code, 2 runs (64 to 109 atoms): 92 to 136 s each on 16 vCPUs (AMD EPYC, Intel Xeon).", "r²SCAN single point in our DFT code (64 atoms): 73 s on 16 vCPUs (AMD EPYC).", "r²SCAN single point in our DFT code (109 atoms): 67 s on 16 vCPUs (AMD EPYC)."]}